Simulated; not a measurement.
{"formula": "CoGeF6", "space_group": "R-3", "property": "altermagnetism and spin splitting", "method": {"name": "r²SCAN+U (U = 2.3 eV on Co)", "program": "dft", "known_error": "Its classing of a given order agreed with a second analysis for all 137 antiferromagnets in our tests, so it is as sure as the calculated order and structure."}, "notes": ["The remaining notes are on the crystal's structure and ground state.", "In our tests on five chlorides and bromides, the gap in r²SCAN with a U was up to 1.5 eV too narrow. We have tested no fluoride, whose gap may be several eV too narrow.", "r²SCAN+U can choose the wrong magnetic order, or give one to a crystal that really has none."], "values": {"is_altermagnet": false, "largest_spin_moment_within_a_sphere_μB": 2.67}, "structure": {"cell": {"a": 4.989, "c": 13.224}, "sites": [["Co", "3a", 0, 0, 0], ["Ge", "3b", 0, 0, 0.5], ["F", "18f", 0.0256, 0.386, 0.2452]], "relaxed_in": "r²SCAN+U (U = 2.3 eV on Co)", "starting_structure": "a calculated one, made by putting other elements into a structure from the Materials Project or the Crystallography Open Database and relaxing it with the learned potential PET-OMat"}, "ground_state": {"method": "r²SCAN+U", "program": "dft", "energy_above_hull_meV_per_atom": 0, "magnetic_order": "antiferromagnetic"}, "notes_on_the_results": {"notes": ["In the calculated order, spins are parallel out to 4.99 Å, and opposed in all of the Co–Co pairs at 5.27 Å and in all at 7.25 Å. The real crystal's pattern can be another.", "It isn't an altermagnet, since a translation takes one spin's atoms to the other's, which makes the two spins' bands the same at every k-point. None of the orders that were searched is one."]}}